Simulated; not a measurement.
{"formula": "SrAgIn5", "space_group": "P4/mmm", "property": "plasma frequency and Fermi velocity", "method": {"name": "r²SCAN", "program": "The DFT code and BoltzTraP2 26.3.1", "known_error": "In our tests on 28 metals, its plasma frequencies missed the measured ones by 13% in the median and were mostly too high, most of all in the magnets Fe and FeSn, at 1.7 and 2.6 times the measured."}, "notes": ["BoltzTraP2 interpolated the bands from 1764 irreducible k-points. The sums over the Fermi surface are at 300 K, without spin–orbit coupling. The plasma frequency is Drude's, unscreened. All electrons are taken to have one mean free path λ, which isn't calculated. Correlations that make electrons heavier are left out."], "structure": {"cell": {"a": 4.906, "c": 7.637}, "sites": [["Sr", "1a", 0, 0, 0], ["Ag", "1b", 0, 0, 0.5], ["In", "1c", 0.5, 0.5, 0], ["In", "4i", 0, 0.5, 0.2977]], "relaxed_in": "r²SCAN", "starting_structure": "a calculated one from the Alexandria database"}, "values": {"plasma_frequency_eV": 6.09, "rms_fermi_velocity_1e5_m_per_s": 9.39, "resistivity_times_mean_free_path_1e-16_ohm_m2": 13.2, "lowest_plasma_frequency_eV": 5.22, "highest_plasma_frequency_eV": 6.49, "resistivity_times_mean_free_path_along_best_axis_1e-16_ohm_m2": 12.0, "resistivity_times_mean_free_path_along_worst_axis_1e-16_ohm_m2": 16.5}, "ground_state": {"method": "r²SCAN", "program": "dft", "energy_above_hull_meV_per_atom": 60, "magnetic_order": "none"}, "notes_on_the_results": {"notes": ["The plasma frequency is 6.49 eV in the ab plane and 5.22 along c, with a root mean square of 6.09. On their own k-mesh, these sums have 0.42 states per eV and atom at the Fermi level.", "The resistivity times λ is 12.0 × 10⁻¹⁶ Ω m² in the ab plane and 16.5 along c, with a harmonic mean of 13.2."]}, "run_times": {"this_property": ["r²SCAN single point with band energies, 2 runs (7 atoms, 256 k-points): 14 s (bands at 50 k-points) and 15 s (bands at 126 k-points) on 4 vCPUs (AMD EPYC).", "r²SCAN single point with band energies, 7 runs (7 atoms, 256 k-points): from 9 s (bands at 280 k-points) to 29 s (bands at 1,764 k-points) on 16 vCPUs (AMD EPYC), summing to 1.7 min.", "BoltzTraP2, band interpolation and Boltzmann transport, 5 runs (7 atoms, 4 bands): from 10 s (50 irreducible k-points) to 35 s (1,764 irreducible k-points) on 4 vCPUs (AMD EPYC), summing to 82 s.", "Together these used 35 vCPU-minutes."]}}